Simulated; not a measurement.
{"formula": "Rb2GdInO4", "space_group": "P-3m1", "property": "altermagnetism and spin splitting", "method": {"name": "r²SCAN", "program": "dft", "known_error": "Its classing of a given order agreed with a second analysis for all 137 antiferromagnets in our tests, so it is as sure as the calculated order and structure."}, "notes": ["These values belong to the calculated collinear order, which may well not be the real one, and another order would have others.", "The remaining notes are on the crystal's structure and ground state.", "The gap of an oxide of Zn, Cd, In or tetravalent Sn in r²SCAN is often half the real one.", "r²SCAN can choose the wrong magnetic order, or give one to a crystal that really has none."], "values": {"is_altermagnet": false, "largest_spin_moment_within_a_sphere_μB": 6.85}, "structure": {"cell": {"a": 3.448, "c": 12.891}, "sites": [["Rb", "2d", "1/3", "2/3", 0.2561], ["Gd", "1a", 0, 0, 0], ["In", "1b", 0, 0, 0.5], ["O", "2d", "1/3", "2/3", 0.5841], ["O", "2d", "1/3", "2/3", 0.9071]], "relaxed_in": "r²SCAN", "starting_structure": "a calculated one from the Open Quantum Materials Database"}, "ground_state": {"method": "r²SCAN", "program": "dft", "energy_above_hull_meV_per_atom": 17, "magnetic_order": "antiferromagnetic"}, "notes_on_the_results": {"notes": ["In the calculated order, spins are opposed in 2/3 of the Gd–Gd pairs at 3.45 Å. The real crystal's pattern can be another.", "It isn't an altermagnet, since a translation takes one spin's atoms to the other's, which makes the two spins' bands the same at every k-point. None of the orders that were searched is one."]}}